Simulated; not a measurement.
{"formula": "Hf2SbTe2", "space_group": "R-3m", "property": "optical response and colour of a metal", "method": {"name": "r²SCAN+rVV10", "program": "dft", "known_error": "In our tests on 21 metals, its reflectance near 633 nm missed the measured one by 4 percentage points in the median, but by 19 to 28 in copper, TiN and AuAl₂, and in an earlier test by 38 in VN."}, "notes": ["The spectrum is that of independent particles, without local fields or spin–orbit coupling. The free electrons' damping isn't calculated, but taken as 0.1 eV. The transitions between bands are smeared by 0.1 eV, and their lifetimes, which would smooth peaks and dips, are left out.", "A reflectance is a flat surface's at normal incidence, and the colour is that of its mirror reflection in daylight. They and ε are means over polarisations. The film is free-standing and has that mean ε, and the sunlight is AM1.5G. The sphere is far smaller than the wavelength, and a value for a range is a mean over photon energy. The dip is the lowest clear local minimum from 390 to 750 nm, and its place is only rough.", "Local fields would change ε most for light polarised perpendicular to its layers.", "The lowest plasmon is taken as the first energy at which ε₁ rises through zero with an ε₂ under 2, or under 5 if that zero is sharp. The strongest peak of energy loss can lie far higher."], "values": {"unscreened_plasma_energy_of_free_electrons_eV": 3.36, "least_unscreened_plasma_energy_over_polarisations_eV": 1.49, "polarisation_of_plasmon_and_onset": "across c", "lowest_plasmon_eV": 6.36, "interband_onset_eV": null, "reflectance_percent": {"450 nm": 39, "550 nm": 36, "633 nm": 31, "650 nm": 30}, "permittivity_at_633_nm": {"ε1": 8.3, "ε2": 6.6}, "dip_in_reflectance": {"wavelength_nm": 730, "reflectance_percent": 28}, "interband_ε2": {"0.5 eV": 13, "0.75 eV": 12, "1 eV": 17, "1.25 eV": 15, "1.5 eV": 7.7, "2 eV": 6.6, "3 eV": 14, "5 eV": 9.3}, "colour_CIELAB": {"L*": 66, "a*": -3, "b*": -5, "C*": 6}, "sunlight_absorbed_by_an_opaque_piece_percent": 59, "daylight_through_a_10_nm_film_percent": 42, "width_of_hyperbolic_range_eV": 0.29, "absorption_of_a_small_sphere_in_water_um2_per_um3": {"400 to 700 nm": 10, "700 to 1350 nm": 9.8}, "mean_interband_ε2_from_800_to_2500_nm": 13}, "structure": {"cell": {"a": 4.01, "c": 30.293}, "sites": [["Hf", "6c", 0, 0, 0.3897], ["Sb", "3a", 0, 0, 0], ["Te", "6c", 0, 0, 0.2203]], "relaxed_in": "r²SCAN+rVV10", "starting_structure": "a calculated one from the Alexandria database"}, "ground_state": {"method": "r²SCAN+rVV10", "program": "dft", "energy_above_hull_meV_per_atom": 68, "magnetic_order": "none"}, "notes_on_the_results": {"notes": ["The free electrons' plasma energy is 3.36 eV (4.0 across c and 1.5 along c). The plasmon is given for light polarised across c, where the crystal conducts best. That polarisation's ε₁ first rises through zero at 1.46 eV, but with an ε₂ of 7.8 that is too damped to count as a plasmon. The lowest zero that is sharp, or has little loss, is the plasmon at 6.36 eV. By axis, the lowest plasmons are: 6.36 eV (a zero at 1.46 eV is too damped) across c and none under 8 eV (a zero at 0.27 eV is too damped) along c.", "Up to 8 eV, the mean ε₂ of the transitions between bands has local peaks of 18 at 1.0 eV, 14 at 3.1 eV, 13 at 4.0 eV and 7.8 at 7.2 eV. For light polarised across c, the ε₂ of the transitions between bands is already over 1 at 0.3 eV, the lowest energy that is looked at, so no onset is given. A clear window, in which it stays under 1 just above the plasmon, is looked for only where the plasmon lies under 5 eV.", "Between 0.5 and 5 eV, a small sphere of it in water absorbs with its most prominent peak at 1.48 eV, where its cross-section for each volume is 15 μm² per μm³ and ε is 0.49 + 7.5i for the polarisation that absorbs most. By 5 eV that cross-section has risen further, to 56. The sphere's plasmon needs ε₁ near −3.5 and a small ε₂.", "From 0.33 eV to 0.62 eV the crystal is hyperbolic: ε₁ is negative for one polarisation and positive for another, and in both larger in size than ε₂. The loss matters least at 0.38 eV, where ε is −79 + 45i across c and 14 + 9.2i along c. Its lower end is set by the positive ε₁, and just beyond it ε is 7.8 + 8.1i along c. Its upper end is set by the negative ε₁, and just beyond it ε is −20 + 21i across c."]}, "run_times": {"this_property": ["r²SCAN+rVV10 single point with independent-particle optics (5 atoms, 512 k-points, 99 bands, k·p interpolation between the k-points): 69 s on 4 vCPUs (Intel Xeon)."]}}